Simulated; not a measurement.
{"formula": "Nd2Ru2O7", "space_group": "Fd-3m", "property": "phonon spectrum", "method": {"name": "harmonic phonons by finite displacements in r²SCAN", "program": "Our DFT code for the forces and phonopy 4.13 for the interpolation, with our own scripts for the force constants and sums", "known_error": "In our tests of r²SCAN on magnetic insulators, mostly with a U, the highest optical frequency at Γ, without any longitudinal shift, was typically 1% from the measured one and at worst 35% (17 crystals), and the entropy, which lacks the spins' part, up to 22% too low (4)."}, "notes": ["The force constants are from frozen waves at 4 distinct wavevectors, on a superlattice that is at least 14 Å across.", "Its magnetic state has less symmetry than its space group, as has any distortion that comes with it, which can split modes, and where it makes two kinds of one named point, the softer is listed.", "The sums over the modes are given whether or not the crystal survives to each temperature, and leave out anharmonicity, thermal expansion and the spins' part.", "The sums also lack the part of the 4f electrons that are held in the core.", "An instability between the calculated wavevectors could be missed, as could a weak one to a uniform strain.", "The Debye temperature is that of a Debye spectrum with the same mean frequency, and can lie far from the usual one, which rests on the sound waves.", "The dispersion's lines are in the reciprocal axes of the conventional cell, and run from Γ up to the wave that doubles the primitive cell. A point with * is interpolated, which is least sure for the lowest branches, and can make a real mode imaginary. The moments make some equivalent directions unlike. Each line is only one of those, and its indices don't say which. Without the LO–TO splitting, its longitudinal modes may be too low at ζ = 0, and any interpolated point is less sure.", "Our tests of these vibrations against measurement had no crystal with a partly filled 4f shell in the core.", "The remaining notes are on the crystal's structure and ground state.", "Nd is calculated as trivalent, with its 4f electrons held in the core, so their moment and levels are left out. Its PAW file is pslibrary's, regenerated with an added f projector that was set by agreement with VASP.", "r²SCAN can choose the wrong magnetic order, or give one to a crystal that really has none."], "caution": "Some of these results are doubtful; see the notes after them.", "structure": {"origin_choice": 2, "cell": {"a": 10.381}, "sites": [["Nd", "16c", 0, 0, 0], ["Ru", "16d", 0.5, 0.5, 0.5], ["O", "8a", 0.125, 0.125, 0.125], ["O", "48f", 0.4193, 0.125, 0.125]], "relaxed_in": "r²SCAN", "starting_structure": "a calculated one from the Materials Project"}, "values": {"has_imaginary_modes": false, "highest_frequency_cm-1": 650, "optical_frequencies_at_gamma_cm-1": [49, 49, 50, 91, 92, 112, 113, 113, 140, 142, 142, 176, 179, 179, 231, 232, 238, 238, 239, 239, 262, 262, 267, 300, 301, 311, 311, 324, 329, 329, 329, 336, 336, 342, 359, 412, 412, 416, 416, 426, 426, 445, 456, 458, 461, 461, 467, 484, 489, 489, 503, 513, 513, 524, 555, 563, 563, 584, 586, 586, 636, 636, 639], "frequencies_at_zone_boundary_cm-1": {"L": [52, 65, 65, 74, 75, 97, 99, 120, 125, 126, 137, 139, 168, 170, 188, 190, 190, 192, 192, 211, 234, 238, 243, 243, 251, 258, 286, 290, 295, 299, 308, 326, 332, 338, 340, 354, 359, 363, 407, 411, 417, 418, 419, 429, 433, 441, 454, 456, 458, 459, 469, 476, 489, 511, 521, 533, 540, 552, 563, 566, 575, 586, 589, 633, 640, 642], "X": [65, 66, 81, 81, 88, 88, 117, 121, 121, 122, 149, 150, 179, 181, 191, 191, 195, 195, 195, 198, 217, 217, 219, 228, 259, 259, 283, 283, 296, 296, 302, 316, 319, 334, 356, 360, 382, 385, 385, 399, 411, 411, 436, 440, 440, 442, 445, 461, 464, 464, 466, 478, 498, 507, 507, 518, 549, 566, 571, 571, 577, 588, 602, 602, 642, 649]}, "dispersion_cm-1": {"(ζ, 0, 0)": {"ζ = 0": [0, 0, 0, 49, 49, 50, 91, 92, 112, 113, 113, 140, 142, 142, 176, 179, 179, 231, 232, 238, 238, 239, 239, 262, 262, 267, 300, 301, 311, 311, 324, 329, 329, 329, 336, 336, 342, 359, 412, 412, 416, 416, 426, 426, 445, 456, 458, 461, 461, 467, 484, 489, 489, 503, 513, 513, 524, 555, 563, 563, 584, 585, 585, 636, 636, 639], "ζ = 1/2*": [51, 52, 61, 62, 62, 89, 95, 107, 125, 128, 138, 139, 140, 166, 170, 171, 179, 218, 222, 222, 226, 239, 246, 247, 251, 274, 279, 302, 303, 305, 313, 317, 320, 324, 344, 347, 365, 375, 397, 404, 407, 426, 432, 433, 441, 444, 450, 459, 464, 465, 467, 472, 484, 508, 528, 528, 538, 542, 551, 557, 582, 586, 590, 626, 642, 647], "ζ = 1": [66, 67, 79, 81, 86, 87, 116, 119, 123, 123, 148, 148, 180, 181, 185, 190, 193, 195, 198, 200, 218, 219, 220, 227, 258, 258, 286, 287, 294, 295, 295, 298, 321, 328, 350, 356, 385, 388, 390, 390, 401, 412, 428, 434, 438, 438, 441, 448, 461, 464, 467, 468, 473, 503, 510, 526, 550, 554, 572, 573, 579, 584, 596, 601, 647, 649]}, "(ζ, ζ, 0)": {"ζ = 0": [0, 0, 0, 49, 49, 50, 91, 92, 112, 113, 113, 140, 142, 142, 176, 179, 179, 231, 232, 238, 238, 239, 239, 262, 262, 267, 300, 301, 311, 311, 324, 329, 329, 329, 336, 336, 342, 359, 412, 412, 416, 416, 426, 426, 445, 456, 458, 461, 461, 467, 484, 489, 489, 503, 513, 513, 524, 555, 563, 563, 584, 585, 585, 636, 636, 639], "ζ = 1/2*": [57, 63, 68, 71, 78, 92, 103, 115, 124, 137, 141, 144, 150, 169, 172, 181, 191, 194, 218, 226, 230, 231, 235, 243, 250, 266, 282, 292, 292, 294, 310, 321, 333, 339, 340, 346, 367, 373, 399, 402, 413, 418, 424, 433, 436, 447, 454, 458, 458, 466, 468, 472, 488, 513, 518, 523, 540, 552, 560, 563, 581, 586, 591, 630, 640, 645], "ζ = 1": [65, 66, 81, 81, 88, 88, 117, 121, 121, 122, 149, 150, 179, 181, 191, 191, 195, 195, 195, 198, 217, 217, 219, 228, 259, 259, 283, 283, 296, 296, 302, 316, 319, 334, 356, 360, 382, 385, 385, 399, 411, 411, 436, 440, 440, 442, 445, 461, 464, 464, 466, 478, 498, 507, 507, 518, 549, 566, 571, 571, 577, 588, 602, 602, 642, 649]}, "(ζ, ζ, ζ)": {"ζ = 0": [0, 0, 0, 49, 49, 50, 91, 92, 112, 113, 113, 140, 142, 142, 176, 179, 179, 231, 232, 238, 238, 239, 239, 262, 262, 267, 300, 301, 311, 311, 324, 329, 329, 329, 336, 336, 342, 359, 412, 412, 416, 416, 426, 426, 445, 456, 458, 461, 461, 467, 484, 489, 489, 503, 513, 513, 524, 555, 563, 563, 584, 585, 585, 636, 636, 639], "ζ = 1/4*": [43, 44, 50, 62, 63, 86, 95, 96, 119, 120, 137, 139, 141, 160, 173, 174, 176, 219, 221, 231, 235, 236, 241, 253, 255, 272, 285, 300, 304, 308, 312, 322, 326, 335, 338, 348, 357, 364, 407, 408, 417, 422, 425, 431, 442, 452, 454, 459, 460, 467, 469, 477, 491, 515, 517, 522, 534, 547, 550, 563, 585, 586, 589, 635, 638, 642], "ζ = 1/2": [52, 65, 65, 74, 75, 97, 99, 120, 125, 126, 137, 139, 168, 170, 188, 190, 190, 192, 192, 211, 234, 238, 243, 243, 251, 258, 286, 290, 295, 299, 308, 326, 332, 338, 340, 354, 359, 363, 407, 411, 417, 418, 419, 429, 433, 441, 454, 456, 458, 459, 469, 476, 489, 511, 521, 533, 540, 552, 563, 566, 575, 586, 589, 633, 640, 642]}}, "density_of_states": {"bin_width_cm-1": 40, "percent_of_modes": [0, 7, 5, 7, 8, 8, 5, 8, 7, 4, 9, 11, 4, 6, 7, 2, 3]}, "mean_frequency_cm-1": 335, "mean_frequency_by_element_cm-1": {"Nd": 132, "Ru": 233, "O": 421}, "debye_temperature_of_the_mean_frequency_K": 642, "widest_gap_cm-1": 0, "zero_point_energy_meV_per_atom": 62.2, "vibrational_free_energy_meV_per_atom": {"50 K": 62, "100 K": 60, "200 K": 51, "298 K": 34, "600 K": -56, "1000 K": -230}, "vibrational_entropy_J_per_K_mol_atoms": {"50 K": 1.5, "100 K": 5.1, "200 K": 13.2, "298 K": 20.3, "600 K": 35.5, "1000 K": 47.8}, "isochoric_heat_capacity_J_per_K_mol_atoms": {"50 K": 3.1, "100 K": 7.9, "200 K": 15.7, "298 K": 19.6, "600 K": 23.4, "1000 K": 24.4}, "isochoric_specific_heat_at_298_K_J_per_g_K": 0.358, "mean_on_site_force_constant_N_per_m": {"Nd": 212, "Ru": 396, "O": 183}, "rms_displacement_along_one_axis_at_298_K_Å": {"Nd": 0.08, "Ru": 0.054, "O": 0.073}, "rms_displacement_along_one_axis_at_0_K_Å": {"Nd": 0.034, "Ru": 0.03, "O": 0.054}}, "ground_state": {"method": "r²SCAN", "program": "our DFT code", "energy_above_hull_meV_per_atom": 3, "magnetic_order_without_4f_moments": "antiferromagnetic", "kind_of_order_is_decided_in_this_method": false}, "notes_on_the_results": {"notes": ["With so small a gap the electrons are smeared by 0.15 eV, as a metal's are, which can put some of them across it.", "The band gap in r²SCAN is too small for Born charges, so the LO–TO splitting is left out near Γ, and the top of each band of modes may be too low. So may the highest frequency, and any gap between the bands may be too wide or not be real.", "The zone's boundary is listed only where a wave doubles the cell. The softest mode there has 99% of its kinetic energy on Nd, and moves the atoms mostly across the wavevector. Nd moves furthest.", "The spectrum has no gap wider than 6 cm⁻¹.", "The forces are those of its calculated antiferromagnetic order at 0 K.", "The remaining notes are on the crystal's structure and ground state.", "The magnetic order is undecided, since the states that were compared may fill their orbitals differently.", "In its magnetic order, a distortion shifts atoms by up to 0.02 Å, which is averaged out in the structure that is given.", "Without a U, the gap in r²SCAN of a compound with moments on an open d shell can be several times too narrow.", "The ground state leaves out spin–orbit coupling, which is strong on Ru, and can change or remove the moments, and with them the order and any gap."]}, "run_times": {"this_property": ["Our DFT code, r²SCAN single point, 83 runs (spin-polarised): from 64 s (44 atoms, 108 k-points) to 5.3 min (88 atoms, 54 k-points) on 16 vCPUs (AMD EPYC), summing to 5.1 h.", "phonopy, phonon spectrum and thermal properties from given force constants (22 atoms): 3 s on 4 vCPUs (AMD EPYC).", "phonopy, phonon density of states from given force constants (22 atoms): 3 s on 4 vCPUs (AMD EPYC).", "phonopy, phonon dispersion from given force constants (22 atoms): 2 s on 4 vCPUs (AMD EPYC).", "Together these used 82 vCPU-hours."]}}